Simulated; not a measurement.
{"formula": "Sr5Co2F16", "space_group": "Ccce", "property": "band gap and magnetic moments under pressure", "method": {"name": "r²SCAN+U (U = 2.3 eV on Co), from cells of slightly less and more volume with the shape and atoms relaxed, at 0 K", "program": "dft", "known_error": "In our tests of r²SCAN on nine mostly stiff crystals without moments, the gap's dE/d ln V was on average 1.0 eV from the measured one and its dE/dP 7 meV per GPa, though a soft crystal's error per GPa can be many times that, and those tests say nothing of a magnet's slopes."}, "notes": ["The remaining notes are on the crystal's structure and ground state.", "In our tests on five chlorides and bromides, the gap in r²SCAN with a U was up to 1.5 eV too narrow. We have tested no fluoride, whose gap may be several eV too narrow.", "r²SCAN+U can choose the wrong magnetic order, or give one to a crystal that really has none."], "caution": "Some of these results are doubtful; see the notes after them.", "structure": {"origin_choice": 2, "cell": {"a": 7.517, "b": 12.644, "c": 14.317}, "sites": [["Sr", "4a", 0, 0.25, 0.25], ["Sr", "8g", 0, 0.25, 0.5341], ["Sr", "8h", 0.25, 0, 0.1167], ["Co", "8h", 0.25, 0, 0.3668], ["F", "16i", 0.0391, 0.0893, 0.869], ["F", "16i", 0.1413, 0.0813, 0.463], ["F", "16i", 0.1684, 0.0869, 0.2691], ["F", "16i", 0.1874, 0.1983, 0.1008]], "relaxed_in": "r²SCAN+U (U = 2.3 eV on Co)", "starting_structure": "a guess, made by putting other elements into another crystal's structure, and relaxing or resizing it with learned potentials"}, "values": {"gap_slope_with_pressure_meV_per_GPa": -4.1, "gap_slope_with_log_volume_eV": 0.25, "least_direct_gap_slope_with_log_volume_eV": 0.26, "log_moment_slope_with_log_volume": 0.0, "hydrostatic_bulk_modulus_GPa": 59.7}, "ground_state": {"method": "r²SCAN+U", "program": "dft", "energy_above_hull_meV_per_atom": 2, "band_gap_eV": 2.57, "magnetic_order": "antiferromagnetic"}, "notes_on_the_results": {"notes": ["With 2% less and more volume (steps of 0.02 in ln V), and the shape and atoms relaxed, in the same magnetic order, the pressure changes by +1.25 and −1.14 GPa, which is a bulk modulus of 59.7 GPa. Each 1% of volume changes a by 0.50%, b by 0.13% and c by 0.38%.", "The r²SCAN+U gap changes by −5 meV when squeezed and by +4 meV when stretched, so dE/d ln V is 0.25 eV and dE/dP is −4.1 meV per GPa.", "The least direct gap changes by −6 meV when squeezed and by +5 meV when stretched, so its dE/d ln V is 0.26 eV and its dE/dP is −4.3 meV per GPa.", "The integral of the spin density's size, which is 0.35 μB per atom, changes by 0.00% when squeezed and by 0.00% when stretched, so d ln m/d ln V is 0.00.", "Its elastic constants didn't settle whether the structure is mechanically stable, and these results are for it with its symmetry kept.", "A slope of under 1 eV in the volume is within the method's error, so even its sign is unsure."]}, "run_times": {"this_property": ["r²SCAN+U relaxation in a fixed cell, 6 runs (46 atoms, 75 k-points, spin-polarised): from 4.1 min (1 step) to 11 min (5 steps) on 16 vCPUs (Intel Xeon), summing to 47 min.", "r²SCAN+U single point with band energies, 3 runs (46 atoms, 75 k-points, bands at 15 k-points, spin-polarised): 2.7 to 4.4 min each on 16 vCPUs (Intel Xeon), summing to 10 min.", "Together these used 15 vCPU-hours."]}}